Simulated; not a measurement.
{"formula": "CsGaO2", "space_group": "Pbca", "property": "band gap", "method": {"name": "HSE06, without phonons or spin–orbit coupling, but for the values that name the coupling", "program": "dft", "known_error": "In our tests on crystals other than halides to which it gave 4 to 6 eV, HSE06 missed 14 measured band gaps by 0.4 eV on average, nearly always too narrow, and 28 edges of absorption by as much, either way."}, "notes": ["Coordinates of k are in the reciprocal axes of the conventional cell."], "caution": "The crystal's structure or ground state is in some doubt; see the notes after the results.", "values": {"band_gap_eV": 4.98, "gap_type": "direct", "valence_top_at": "Γ", "conduction_bottom_at": "Γ", "least_direct_gap_eV": 4.98, "band_gap_with_spin_orbit_eV": 4.98}, "structure": {"cell": {"a": 5.831, "b": 11.713, "c": 16.663}, "sites": [["Cs", "8c", 0.2102, 0.2436, 0.1871], ["Cs", "8c", 0.2489, 0.0074, 0.5627], ["Ga", "8c", 0.2235, 0.2437, 0.4373], ["Ga", "8c", 0.2466, 0.0041, 0.8121], ["O", "8c", 0.0386, 0.5119, 0.2292], ["O", "8c", 0.0593, 0.7242, 0.0146], ["O", "8c", 0.1979, 0.6069, 0.3889], ["O", "8c", 0.2066, 0.1455, 0.859]], "relaxed_in": "r²SCAN", "starting_structure": "a calculated one from the Materials Cloud three-dimensional crystals database, as copied in the data set Massive Atomic Diversity"}, "ground_state": {"method": "r²SCAN", "program": "dft", "energy_above_hull_meV_per_atom": 12, "band_gap_eV": 3.96, "magnetic_order": "none"}, "notes_on_the_results": {"notes": ["The valence bands are as high at a point near k = (0.2, 0, 0), to within 0.01 eV.", "Spin–orbit coupling doesn't change the gap in r²SCAN on this structure, and so is taken not to change HSE06's.", "The remaining notes are on the crystal's structure and ground state.", "The crystal lies 12 meV per atom above another structure of this formula, one built by analogy with a form of CsCoO₂, in space group Cmce."]}, "run_times": {"this_property": ["HSE06 single point with band energies (64 atoms, 4 k-points, bands at 7 k-points): 78 s on 32 vCPUs (Intel Xeon).", "r²SCAN+SOC single point with band energies (64 atoms, 8 k-points, with a search for the band edges over many further k-points): 2.0 min on 16 vCPUs (Intel Xeon).", "Together these used 74 vCPU-minutes.", "Of these, the runs added for a study of the band edges with spin–orbit coupling (methods run: r²SCAN+SOC) used 33 vCPU-minutes.", "A calculation may also rest on runs that weren't added for it."]}}